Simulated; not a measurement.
{"formula": "Cd(IO3)2", "space_group": "P2_12_12_1", "property": "Bader charges", "method": {"name": "r²SCAN+rVV10, with Bader's analysis of the density", "program": "our DFT code", "known_error": "In our tests on over 100 crystals, our DFT code's and VASP's mean charges of an element differed by 0.01 e in the median, and by about 0.3 e at most, in perchlorates, where our DFT code's match a calculation with all the electrons."}, "notes": ["A Bader charge is not an oxidation state: in a salt it's usually smaller, and in an alloy it also counts how the atoms share the space.", "Our own script averages the atoms' charges, and gives any maximum of the density on a bond between two like atoms of a non-metal or metalloid to those atoms.", "The values leave out spin–orbit coupling.", "The remaining notes are on the crystal's structure and ground state.", "A real form can lie above another if it is made at high pressure or temperature. DFT can also misrank two forms, as r²SCAN puts rutile above anatase, and hcp Co above bcc.", "The gap in r²SCAN+rVV10 is typically 20 to 30% too narrow, by our tests."], "values": {"mean_charges_e": {"Cd": 1.42, "I": 2.71, "O": -1.14}, "mean_basin_volumes_Å3": {"Cd": 14.6, "I": 16.2, "O": 15.4}}, "structure": {"cell": {"a": 5.534, "b": 5.833, "c": 17.258}, "sites": [["Cd", "4a", 0.2071, 0.1744, 0.0936], ["I", "4a", 0.0367, 0.86, 0.9226], ["I", "4a", 0.2492, 0.7239, 0.2896], ["O", "4a", 0.0176, 0.0411, 0.2095], ["O", "4a", 0.0431, 0.4749, 0.837], ["O", "4a", 0.0449, 0.6039, 0.5156], ["O", "4a", 0.108, 0.4936, 0.6627], ["O", "4a", 0.1388, 0.8786, 0.3759], ["O", "4a", 0.2237, 0.1852, 0.5478]], "relaxed_in": "r²SCAN+rVV10", "starting_structure": "a measured one from the Crystallography Open Database"}, "ground_state": {"method": "r²SCAN+rVV10", "program": "our DFT code", "energy_above_hull_meV_per_atom": 6, "magnetic_order": "none"}, "notes_on_the_results": {"notes": ["The remaining notes are on the crystal's structure and ground state.", "The crystal lies 6 meV per atom above another structure of this formula, one from the Materials Project in space group Pca2_1."]}, "run_times": {"this_property": ["Our DFT code, r²SCAN+rVV10 single point with Bader charges (36 atoms, 80 k-points): 44 s on 16 vCPUs (AMD EPYC)."]}}